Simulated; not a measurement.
{"conductor": "NiSi (MnP type)", "space_group": "Pnma", "boundary": "(011) twin boundary", "disorientation_deg": 62, "guest": "Mo in place of Ni", "series": ["The resistance that guests add to the (011) twin boundary of NiSi (MnP type)", "The resistance that Mo adds to conductors' grain boundaries"], "method": "Landauer transmission at zero bias between two semi-infinite perfect crystals, from plane-wave PAW DFT in our DFT code, in r²SCAN, PBEsol and LAK (the meta-GGA of Lebeda, Aschebrock and Kümmel), all on one structure. The junction's potential comes from a slab of 140 atoms, with about 15 Å or more of each crystal, k-points that span 38 Å or more, a Gaussian smearing of 0.1 eV and no search for lower electronic states. Each crystal's potential comes from a bulk run of its own. The plane waves fade out smoothly around 480 eV in r²SCAN, 360 eV in PBEsol and 570 eV in LAK. The conductance per area, G, is averaged over the electrons' energies at 300 K, with the atoms at rest, and is summed over 817 inequivalent k-points in r²SCAN, which the program refined. With G₁ and G₂ the perfect crystals' ballistic conductances, the specific resistance is 1/G − (1/G₁ + 1/G₂)/2, a formula that takes the arriving electrons' directions to be randomised. 1 fΩ m² is 10⁻¹⁵ Ω m². Those sizes and methods are of the cell with 3.01 guests per nm². The clean boundary has the same cutoffs, in its own repeat.", "structure_found_by": "The clean boundary is flat, ordered and at 0 K. 854 trials on interatomic potentials, ranked by the learned potential PET-MAD, proposed its forms, at the crystal's own composition. r²SCAN relaxed the best in a periodic bicrystal, whose boundaries are about 14 Å apart, and this is the lowest that ended soundly, or the simplest that ties with it. It was then set between two perfect crystals at r²SCAN's lattice, which were held at the offset of that bicrystal's grains, and r²SCAN relaxed the 20 Å between them again, in a slab with about 7 Å or more of each. At 1.51 guests per nm², a learned potential proposed the guest's sites, r²SCAN relaxed 5 of them, and the lowest sound one was taken. Each denser cell starts from that site in a smaller repeat, with no new search, so it needn't be the lowest form at its coverage, and whether it would form wasn't calculated. Every cell was relaxed as a bicrystal with guests at one of its two boundaries, whose grains could part and slide, and then between perfect crystals as the clean one was. The guests are an ordered array, and not a random one. The dilute guest had no moment over 0.1 μB, so no cell has spin.", "tests": "On 15 ordered grain boundaries in 11 conductors, 25 Å of each crystal in the slab changed the resistance by at most 0.5%. Relaxing a region about 10 Å thicker around each of those boundaries changed its resistance by at most 2%. As a second code, SIESTA with TBtrans repeated 200 of our smaller ordered boundaries in PBEsol, on the same structures and by the same formula. Of those, 95 had a guest, and 183 were drawn at random. It gave no result on 2 more. Our DFT code's whole resistance differed from SIESTA's by a median 1.3%, and by at most 20%. In seven null tests, in which the guest was the host's own atom in a shaken supercell, the resistance came within 1.5% of the clean boundary's, and our margin for a real change is twice that. Without the refined run, what the guests add in the main method moved by a median 0.2% of the clean boundary's resistance, and by at most 3%, in 51 cells of 19 cases. A null test at copper's coherent twin was then 3.6% off, so without that run the margin is 7% at a boundary that reflects under a tenth.", "lab_check": "We found no usable measurement of what a known amount of an impurity adds to a boundary's resistance. On elemental metals' clean boundaries this method missed its lab check, as in earlier studies, since real polycrystals resisted up to several times as much.", "the_dilute_site": {"about": "In r²SCAN, PBEsol and RPBE, on r²SCAN's structures, scaled to each method's lattice, at a fixed length and at 0 K. A negative energy favours the boundary over the guest's lowest such site in the bulk. In 20 tests, twice the area moved such an energy by about 0.04 eV on average (3 to 6% of the mean size), and by 0.2 eV at most. The lab check above isn't of these energies.", "sort": "in place of Ni", "distance_from_the_boundary's_plane_A": 2.55, "segregation_energy_eV": {"r²SCAN": -0.17, "PBEsol": -0.16, "RPBE": -0.16}}, "by_coverage": [{"guests_per_nm2": 1.51, "guests'_spacing_along_their_rows_and_between_those_A": [8.3, 8.0], "doubts": ["Some of these results are doubtful; see the notes after them."], "results": {"r²SCAN": {"specific_resistance_fOhm_m2": 1.98, "conductance_per_fOhm_m2": 0.2662, "perfect_crystal's_ballistic_conductance_per_fOhm_m2": 0.563, "percent_of_channels_reflected": 52.7, "program's_estimate_of_the_k_sum's_error_in_the_conductance_percent": 0.7}, "PBEsol": {"specific_resistance_fOhm_m2": 1.91, "conductance_per_fOhm_m2": 0.2727, "perfect_crystal's_ballistic_conductance_per_fOhm_m2": 0.57, "percent_of_channels_reflected": 52.2, "program's_estimate_of_the_k_sum's_error_in_the_conductance_percent": 0.8}, "LAK": {"specific_resistance_fOhm_m2": 2.02, "conductance_per_fOhm_m2": 0.2626, "perfect_crystal's_ballistic_conductance_per_fOhm_m2": 0.559, "percent_of_channels_reflected": 53.0, "program's_estimate_of_the_k_sum's_error_in_the_conductance_percent": 0.7}}, "clean_boundary's_specific_resistance_fOhm_m2": {"r²SCAN": 1.84, "PBEsol": 1.78, "LAK": 1.89}, "added_resistance_fOhm_m2": {"r²SCAN": 0.14, "PBEsol": 0.13, "LAK": 0.13}, "added_as_percent_of_the_clean": {"r²SCAN": 8, "PBEsol": 7, "LAK": 7}, "agreement": "All 3 methods with a value have it raise the resistance, by 7% to 8%.", "in_r²SCAN": {"guest's_neighbours_within_1.25_times_its_shortest_bonds_A": {"Si": [2.33, 2.42, 2.43, 2.46, 2.47, 2.49], "Ni": [2.7, 2.72, 2.79, 2.87]}, "widening_over_the_clean_boundary_A": 0.06, "grains'_slide_from_the_start_A": 0.02, "largest_change_in_a_distance_under_3.5_A_from_the_start_A": 0.02, "guest's_Bader_charge_e": 0.14}, "notes_on_the_results": {"doubts": ["In r²SCAN and PBEsol and LAK this cell or the clean one lacks the second, refined self-consistent run, so their difference is less sure."]}}, {"guests_per_nm2": 3.01, "guests'_spacing_along_their_rows_and_between_those_A": [5.1, 6.5], "doubts": ["Some of these results are doubtful; see the notes after them."], "results": {"r²SCAN": {"specific_resistance_fOhm_m2": 2.36, "conductance_per_fOhm_m2": 0.242, "perfect_crystal's_ballistic_conductance_per_fOhm_m2": 0.564, "percent_of_channels_reflected": 57.1, "program's_estimate_of_the_k_sum's_error_in_the_conductance_percent": 0.7}, "PBEsol": {"specific_resistance_fOhm_m2": 2.33, "conductance_per_fOhm_m2": 0.245, "perfect_crystal's_ballistic_conductance_per_fOhm_m2": 0.57, "percent_of_channels_reflected": 57.0, "program's_estimate_of_the_k_sum's_error_in_the_conductance_percent": 0.7}, "LAK": {"specific_resistance_fOhm_m2": 2.38, "conductance_per_fOhm_m2": 0.2402, "perfect_crystal's_ballistic_conductance_per_fOhm_m2": 0.56, "percent_of_channels_reflected": 57.1, "program's_estimate_of_the_k_sum's_error_in_the_conductance_percent": 0.7}}, "clean_boundary's_specific_resistance_fOhm_m2": {"r²SCAN": 1.84, "PBEsol": 1.78, "LAK": 1.89}, "added_resistance_fOhm_m2": {"r²SCAN": 0.52, "PBEsol": 0.55, "LAK": 0.49}, "added_as_percent_of_the_clean": {"r²SCAN": 28, "PBEsol": 31, "LAK": 26}, "agreement": "All 3 methods with a value have it raise the resistance, by 26% to 31%.", "in_r²SCAN": {"guest's_neighbours_within_1.25_times_its_shortest_bonds_A": {"Si": [2.34, 2.43, 2.44, 2.47, 2.48, 2.53], "Ni": [2.65, 2.68, 2.74, 2.86]}, "widening_over_the_clean_boundary_A": 0.13, "grains'_slide_from_the_start_A": 0.06, "largest_change_in_a_distance_under_3.5_A_from_the_start_A": 0.27, "guest's_Bader_charge_e": 0.2}, "notes_on_the_results": {"doubts": ["In r²SCAN and PBEsol and LAK this cell or the clean one lacks the second, refined self-consistent run, so their difference is less sure."]}}], "the_boundary": {"about": "In r²SCAN, for the clean boundary in the periodic bicrystal. A bond joins unlike atoms within 2.94 Å. An atom is disturbed if its neighbours lie, as a root mean square, over a tenth of the shortest bond from their places in either grain.", "lattice_constants_A": [5.111, 3.345, 5.569], "energy_J_m2": 0.279, "excess_volume_A3_per_A2": 0.04, "repeat's_area_A2": 33.2, "the_boundary's_plane_is": "a glide plane", "disturbed_atoms_per_nm2": 12.0, "net_bonds_missing_per_nm2": 0.0, "shortest_distances_A": {"bicrystal": {"Ni–Ni": 2.6, "Ni–Si": 2.22, "Si–Si": 2.59}, "bulk": {"Ni–Ni": 2.64, "Ni–Si": 2.26, "Si–Si": 2.65}}}, "structure_at_3.01_guests_per_nm2": {"guest's_place_among_the_atoms_between_counted_from_0": 21, "repeat_in_the_plane_A": [[5.111, 0.0, 0.0], [0.0, 6.4961, 0.0]], "lower_crystal": {"fills_the_heights_below_A": 4.317, "vectors_A": [[5.111, 0.0, 0.0], [0.0, 6.4961, 0.0], [0.0, 1.7221, 2.8673]], "atoms_A": [["Ni", 3.874, 1.159, 8.442], ["Ni", 6.351, 4.407, 8.442], ["Ni", 8.906, 3.824, 8.793], ["Ni", 6.429, 0.576, 8.793], ["Si", 4.748, 4.05, 6.706], ["Si", 5.476, 2.524, 9.573], ["Si", 8.032, 0.933, 10.529], ["Si", 7.304, 2.459, 7.662]]}, "atoms_between_A": [["Si", 2.922, 3.965, 4.797], ["Si", 2.191, 0.718, 4.798], ["Ni", 3.872, 5.911, 5.579], ["Ni", 1.242, 2.666, 5.578], ["Ni", 3.799, 2.079, 5.919], ["Ni", 1.318, 5.326, 5.916], ["Si", 0.365, 0.775, 6.706], ["Si", 4.74, 4.03, 6.713], ["Si", 2.212, 2.418, 7.658], ["Si", 2.927, 5.672, 7.673], ["Ni", 1.237, 4.355, 8.408], ["Ni", 3.88, 1.121, 8.445], ["Ni", 1.327, 0.531, 8.782], ["Ni", 3.812, 3.805, 8.817], ["Si", 0.379, 2.465, 9.556], ["Si", 4.777, 5.738, 9.641], ["Si", 2.172, 4.06, 10.469], ["Si", 2.947, 0.767, 10.557], ["Ni", 3.905, 2.733, 11.258], ["Ni", 1.22, 5.994, 11.381], ["Ni", 1.397, 2.168, 11.605], ["Mo", 3.728, 5.329, 11.906], ["Si", 4.833, 0.945, 12.4], ["Si", 0.493, 4.041, 12.46], ["Si", 2.959, 2.634, 13.421], ["Si", 2.069, 5.827, 13.621], ["Ni", 3.832, 0.601, 14.373], ["Ni", 1.289, 1.268, 14.502], ["Ni", 1.276, 3.83, 14.537], ["Ni", 3.794, 4.472, 14.63], ["Si", 4.691, 2.52, 15.405], ["Si", 0.359, 5.826, 15.446], ["Si", 2.856, 0.983, 16.385], ["Si", 2.246, 4.259, 16.485], ["Ni", 1.222, 2.319, 17.153], ["Ni", 3.891, 5.559, 17.204], ["Ni", 3.8, 2.861, 17.54], ["Ni", 1.317, 6.141, 17.553], ["Si", 4.76, 0.945, 18.321], ["Si", 0.359, 4.187, 18.326], ["Si", 2.184, 2.537, 19.258], ["Si", 2.911, 5.789, 19.283], ["Ni", 3.867, 3.839, 20.058], ["Ni", 1.235, 0.594, 20.063], ["Ni", 3.79, 1.178, 20.404], ["Ni", 1.313, 4.415, 20.421], ["Si", 4.747, 5.726, 21.186], ["Si", 0.36, 2.47, 21.189], ["Si", 2.187, 0.83, 22.146], ["Si", 2.919, 4.079, 22.147], ["Ni", 1.237, 5.377, 22.934], ["Ni", 3.868, 2.132, 22.929], ["Ni", 1.313, 2.717, 23.272], ["Ni", 3.792, 5.965, 23.269], ["Si", 4.743, 4.019, 24.056], ["Si", 0.362, 0.771, 24.056]], "upper_crystal": {"fills_the_heights_above_A": 24.535, "vectors_A": [[-5.111, 0.0, 0.0], [0.0, -6.4961, 0.0], [0.0, -1.7221, 2.8673]], "atoms_A": [["Ni", 6.348, 0.632, 20.059], ["Ni", 3.871, -2.616, 20.059], ["Ni", 1.315, -2.033, 20.41], ["Ni", 3.792, 1.215, 20.41], ["Si", 5.473, -2.259, 18.323], ["Si", 4.746, -0.733, 21.19], ["Si", 2.19, 0.858, 22.146], ["Si", 2.918, -0.668, 19.278]]}}, "run_times": ["r²SCAN relaxation between two leads, in our DFT code (96 atoms): 15 s on one H200.", "r²SCAN relaxation of a bicrystal and its third vector, in our DFT code, 4 runs (80 to 160 atoms): 22 to 135 s each on 32 vCPUs (AMD EPYC, Intel Xeon).", "r²SCAN relaxation between two leads, in our DFT code, 2 runs (96 to 192 atoms): 20 to 38 s each on one H100.", "r²SCAN transmission in our DFT code, 2 runs (140 to 280 atoms): 103 to 234 s each on one H100.", "PBEsol transmission in our DFT code, 2 runs (140 to 280 atoms): 134 to 389 s each on one H100.", "LAK transmission in our DFT code, 3 runs (140 to 280 atoms): 76 to 334 s each on one H100.", "r²SCAN transmission in our DFT code (140 atoms): 1,315 s on 32 vCPUs (AMD EPYC).", "PBEsol transmission in our DFT code (140 atoms): 1,301 s on 32 vCPUs (AMD EPYC 9755)."]}